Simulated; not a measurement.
{"formula": "ThNi2P2", "space_group": "P4/nmm", "property": "plasma frequency and Fermi velocity", "method": {"name": "r²SCAN", "program": "The DFT code and BoltzTraP2 26.3.1", "known_error": "In our tests on 28 metals, its plasma frequencies missed the measured ones by 13% in the median and were mostly too high, most of all in the magnets Fe and FeSn, at 1.7 and 2.6 times the measured."}, "notes": ["BoltzTraP2 interpolated the bands from 2176 irreducible k-points. The sums over the Fermi surface are at 300 K, without spin–orbit coupling. The plasma frequency is Drude's, unscreened. All electrons are taken to have one mean free path λ, which isn't calculated. Correlations that make electrons heavier are left out.", "The remaining notes are on the crystal's structure and ground state.", "A real form can lie above another if it is made at high pressure or temperature. DFT can also misrank two forms, as r²SCAN puts rutile above anatase, and hcp Co above bcc."], "caution": "The crystal's structure or ground state is in some doubt; see the notes after the results.", "values": {"plasma_frequency_eV": 3.2, "rms_fermi_velocity_1e5_m_per_s": 3.69, "resistivity_times_mean_free_path_1e-16_ohm_m2": 20.6, "lowest_plasma_frequency_eV": 2.61, "highest_plasma_frequency_eV": 3.46, "resistivity_times_mean_free_path_along_best_axis_1e-16_ohm_m2": 16.7, "resistivity_times_mean_free_path_along_worst_axis_1e-16_ohm_m2": 39.6}, "structure": {"origin_choice": 2, "cell": {"a": 4.107, "c": 8.958}, "sites": [["Th", "2c", 0.25, 0.25, 0.2467], ["Ni", "2a", 0.75, 0.25, 0], ["Ni", "2c", 0.25, 0.25, 0.6105], ["P", "2b", 0.75, 0.25, 0.5], ["P", "2c", 0.25, 0.25, 0.8725]], "relaxed_in": "r²SCAN", "starting_structure": "a calculated one from the Materials Project"}, "ground_state": {"method": "r²SCAN", "program": "dft", "energy_above_hull_meV_per_atom": 44, "magnetic_order": "none"}, "notes_on_the_results": {"notes": ["The plasma frequency is 3.46 eV in the ab plane and 2.61 along c, with a root mean square of 3.20. On their own k-mesh, these sums have 0.44 states per eV and atom at the Fermi level.", "The resistivity times λ is 16.7 × 10⁻¹⁶ Ω m² in the ab plane and 39.6 along c, with a harmonic mean of 20.6.", "The remaining notes are on the crystal's structure and ground state.", "The crystal lies 44 meV per atom above another structure of this formula, one from the Materials Project in space group Pnma."]}, "run_times": {"this_property": ["r²SCAN single point with band energies (10 atoms, 294 k-points, bands at 60 k-points): 15 s on 4 vCPUs (AMD EPYC).", "r²SCAN single point with band energies, 9 runs (10 atoms, 294 k-points): from 10 s (bands at 135 k-points) to 24 s (bands at 1,088 k-points) on 16 vCPUs (AMD EPYC), summing to 2.3 min.", "BoltzTraP2, band interpolation and Boltzmann transport, 5 runs (10 atoms): from 3 s (5 bands, 60 irreducible k-points) to 31 s (6 bands, 2,176 irreducible k-points) on 4 vCPUs (Intel Xeon), summing to 49 s.", "Together these used 41 vCPU-minutes."]}}